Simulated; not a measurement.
{"formula": "YScCu4", "space_group": "F-43m", "property": "plasma frequency and Fermi velocity", "method": {"name": "r²SCAN", "program": "The DFT code and BoltzTraP2 26.3.1", "known_error": "In our tests on 28 metals, its plasma frequencies missed the measured ones by 13% in the median and were mostly too high, most of all in the magnets Fe and FeSn, at 1.7 and 2.6 times the measured."}, "notes": ["BoltzTraP2 interpolated the bands from 195 irreducible k-points. The sums over the Fermi surface are at 300 K, without spin–orbit coupling. The plasma frequency is Drude's, unscreened. All electrons are taken to have one mean free path λ, which isn't calculated. Correlations that make electrons heavier are left out."], "structure": {"cell": {"a": 7.239}, "sites": [["Y", "4a", 0, 0, 0], ["Sc", "4c", 0.25, 0.25, 0.25], ["Cu", "16e", 0.6241, 0.6241, 0.6241]], "relaxed_in": "r²SCAN", "starting_structure": "a calculated one from the Alexandria database"}, "values": {"plasma_frequency_eV": 5.1, "rms_fermi_velocity_1e5_m_per_s": 4.38, "resistivity_times_mean_free_path_1e-16_ohm_m2": 8.58}, "ground_state": {"method": "r²SCAN", "program": "dft", "energy_above_hull_meV_per_atom": 77, "magnetic_order": "none"}, "notes_on_the_results": {"notes": ["On their own k-mesh, these sums have 0.82 states per eV and atom at the Fermi level."]}, "run_times": {"this_property": ["r²SCAN single point with band energies, 5 runs (6 atoms, 8×8×8 k-mesh): from 6 s (bands at 35 k-points) to 36 s (bands at 320 k-points) on 4 vCPUs, summing to 80 s.", "BoltzTraP2, band interpolation and Boltzmann transport, 3 runs (6 atoms, 5 bands): from 5 s (35 irreducible k-points) to 5 s (195 irreducible k-points) on 4 vCPUs (Intel Xeon), summing to 15 s.", "Together these used 6.3 vCPU-minutes."]}}